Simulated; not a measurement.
{"formula": "CsMnFeCl6", "space_group": "P312", "property": "Bader charges", "method": {"name": "r²SCAN+U+rVV10 (U = 1.7 eV on Mn and 2.5 eV on Fe), with Bader's analysis of the density", "program": "our DFT code", "known_error": "In our tests on over 100 crystals, our DFT code's and VASP's mean charges of an element differed by 0.01 e in the median, and by about 0.3 e at most, in perchlorates, where our DFT code's match a calculation with all the electrons."}, "notes": ["A Bader charge is not an oxidation state: in a salt it's usually smaller, and in an alloy it also counts how the atoms share the space.", "Our own script averages the atoms' charges, and gives any maximum of the density on a bond between two like atoms of a non-metal or metalloid to those atoms.", "The remaining notes are on the crystal's structure and ground state.", "In our tests on five chlorides and bromides, the gap in r²SCAN with a U was up to 1.5 eV too narrow.", "r²SCAN+U+rVV10 can choose the wrong magnetic order, or give one to a crystal that really has none."], "structure": {"cell": {"a": 6.401, "c": 7.726}, "sites": [["Cs", "1a", 0, 0, 0], ["Mn", "1d", "1/3", "2/3", 0.5], ["Fe", "1f", "2/3", "1/3", 0.5], ["Cl", "6l", 0.3767, 0.015, 0.3196]], "relaxed_in": "r²SCAN+U+rVV10 (U = 1.7 eV on Mn and 2.5 eV on Fe)", "starting_structure": "a calculated one from the Alexandria database"}, "values": {"mean_charges_e": {"Cs": 0.9, "Mn": 1.46, "Fe": 1.7, "Cl": -0.68}, "mean_basin_volumes_Å3": {"Cs": 38.6, "Mn": 11.2, "Fe": 9.2, "Cl": 31.0}}, "ground_state": {"method": "r²SCAN+U+rVV10", "program": "our DFT code", "energy_above_hull_meV_per_atom": 43, "magnetic_order": "ferrimagnetic"}, "notes_on_the_results": {"notes": ["The basins leave out 11% of the cell, where the density is under 0.001 electrons per bohr³.", "The remaining notes are on the crystal's structure and ground state.", "The crystal's relaxation began in space group C2 with 9 atoms in the primitive cell, and ended within 0.03 Å of the higher symmetry of space group P312."]}, "run_times": {"this_property": ["Our DFT code, r²SCAN+U+rVV10 single point with Bader charges (9 atoms, 144 k-points, spin-polarised): 53 s on 16 vCPUs (Intel Xeon)."]}}